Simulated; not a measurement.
{"material": "amorphous Sc₀.₆Ti₀.₄O₁.₇ on 4H-SiC", "family": "amorphous insulators on GaN and silicon carbide", "design": {"channel": "4H-SiC", "host": "Sc", "guest": "Ti", "share": 0.4, "nitrogen": 0}, "what": "band alignment of amorphous Sc₀.₆Ti₀.₄O₁.₇ on 4H-SiC(0001)", "method": "The line-up is the mean of 10 stacks in r²SCAN, and the insulator's edges are the median of 6 vibrating cells in dielectric-dependent PBE0. All were quenched with the learned potential PET-MAD. The channel's edges are HSE06's, with spin–orbit coupling. The code is our DFT code, but for the channel's lattice and spin–orbit shift and the permittivity, which are VASP's. The interfaces are abrupt, with no interlayer. A stack has a gap if r²SCAN gives it over 0.3 eV at its one k-point. The others are averaged in, and the barriers are unsound if they are the majority. The optical permittivity is from r²SCAN in VASP.", "check_against_measurements": {"summary": "Barriers for holes were compared with 18 photoemission values from three groups, mostly of simple oxides on GaN. A change of insulator within one group's values was 0.63 eV off, against 1.03 eV for predicting no change, but among the metal oxides alone it was hardly better than predicting no change. Barriers for electrons failed the same check (1.6 eV off, no better than no change), and oxynitrides, the interface's own dipole and the other properties are unchecked.", "properties": {"barrier for holes": {"bar": "missed, with an error in a change of 0.63 eV, where 0.5 was allowed and predicting no change gives 1.03", "least_change_taken_as_resolved": "0.65 eV"}}, "failed": {"barrier for electrons": "an error in a change of 1.63 eV, against a bar of 0.50 and 1.60 for predicting no change"}}, "known_limit": "Against 12 measured cases on GaN and SiC, ten of this method's conduction edges were within about 0.8 eV, as often high as low. MgO's was about 3 eV too low, and that of an oxide of Al and Ti 1.5 eV too high. So a change in the barrier for electrons between insulators was no better than predicting none.", "caveats": ["By our own rule, a cell is partly crystallised if its cations' strongest Bragg peak is over half a perfect crystal's. Glassy ones have 0.15 to 0.4 of it, and some lie between.", "The hybrid's gaps of these glasses can miss those of real films by about 2 eV either way. Silica's is 9.9 eV against a measured 8.9 (Afanas'ev and Stesmans, 2000), and MgO's barriers on GaN are 2.3 eV for holes and 0.1 for electrons, against a measured 1.2 and 2.8 (Supardan and colleagues, 2019)."], "percent_of_stacks_with_a_gap": 100.0, "channel_gap_ev": 3.137, "values": {"electron_barrier_ev": -0.253, "hole_barrier_ev": 2.348, "insulator_gap_ev": 5.231, "density_g_cm3": 3.516, "optical_permittivity": 4.293}, "standard_errors_of_sampling": {"electron_barrier_ev": 0.091, "hole_barrier_ev": 0.087, "insulator_gap_ev": 0.055, "density_g_cm3": 0.031, "optical_permittivity": 0.073}, "partly_crystallised_but_counted_with_the_rest": {"stacks": "0 of 10", "cells_of_the_glass": "0 of 6"}, "definitions": "The barrier for holes is the channel's valence edge less the insulator's, and that for electrons is the insulator's conduction edge less the channel's. By our own rule, the glass's valence edge passes over one filled level for every 20 anions, which in oxides usually puts it 0.2 to 0.7 eV under the highest, and with nitrogen can put it further. Its conduction edge passes over up to as many empty levels that are spread over fewer than ten atoms.", "run_times": ["r²SCAN and HSE06 on the channel's crystal in our DFT code (8 atoms): 8 s on 16 vCPUs (Intel Xeon).", "melt, quench and vibrations of the glass with PET-MAD, 6 runs (108 atoms): 1,281 to 2,616 s each on 4 vCPUs (AMD EPYC, Intel Xeon).", "r²SCAN relaxation of the glass in our DFT code, 6 runs (108 atoms): 129 to 663 s each on 16 vCPUs (AMD EPYC, Intel Xeon).", "levels of the glass in our DFT code, once with HSE06 and twice with dielectric-dependent PBE0, 6 runs (108 atoms): 391 to 522 s each on 16 vCPUs (AMD EPYC, Intel Xeon).", "melt and quench of the insulator on the channel with PET-MAD, 10 runs (280 atoms): 583 to 1,623 s each on 16 vCPUs (AMD EPYC, Intel Xeon).", "r²SCAN relaxation of the stack in our DFT code, 10 runs (376 atoms): 268 to 751 s each on 16 vCPUs (AMD EPYC, Intel Xeon)."]}